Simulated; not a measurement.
{"formula": "Li2EuScF8", "space_group": "I-4", "property": "effective masses", "method": {"name": "r²SCAN without spin–orbit coupling or phonons, as the bare bands' conductivity masses, averaged over each edge's carriers at 300 K", "program": "The DFT code and BoltzTraP2 26.3.1"}, "notes": ["A carrier's mass is the harmonic mean over directions.", "The distance to the next band is the least at one k-point, among the states within 0.1 eV of the edge.", "A density-of-states mass is that of one band with both spins which would hold as many carriers.", "Spin–orbit coupling on its heavy atoms can change the masses markedly.", "The moments are held in their order, which a real crystal may have lost at 300 K. Another order, even of nearly the same energy, can halve or double a heavy mass.", "Values are capped at 50 mₑ. A heavier mass is only rough, and the interpolation's noise can make it far too light.", "Coordinates of k are in the reciprocal axes of the conventional cell.", "The remaining notes are on the crystal's structure and ground state.", "r²SCAN puts Eu's filled 4f levels too high, which narrows the gap of a compound of divalent Eu or closes it, and its volume can be 5% too small. It also binds trivalent Eu too weakly, by about 0.6 eV for each Eu atom beyond its usual error, in our test against measurement.", "Beside the open 4f shell of trivalent Ce, Eu or Yb, the gap in r²SCAN usually opens at the 4f levels, and was 4 to 8 times too narrow in our tests on five oxides.", "r²SCAN can choose the wrong magnetic order, or give one to a crystal that really has none."], "caution": "Some of these results are doubtful; see the notes after them.", "values": {"electron_mass_mₑ": "over 50", "electron_masses_by_direction_mₑ": {"in the ab plane": "over 50", "along c": "over 50"}, "electron_density_of_states_mass_mₑ": 34, "effective_density_of_conduction_states_at_300_K_per_cm3": 5.1e+21, "conduction_bottom_at": "Γ", "distance_to_the_next_conduction_band_of_its_spin_eV": 4.6, "distance_to_the_conduction_bottom_of_the_other_spin_eV": 3.75, "hole_mass_mₑ": "over 50", "hole_masses_by_direction_mₑ": {"in the ab plane": "over 50", "along c": "over 50"}, "hole_density_of_states_mass_mₑ": "over 50", "valence_top_at": "zone-boundary point k = (0.5, 0.5, 0)", "distance_to_the_next_valence_band_of_its_spin_eV": 0.0, "distance_to_the_valence_top_of_the_other_spin_eV": 1.42}, "structure": {"cell": {"a": 5.1, "c": 10.532}, "sites": [["Li", "2a", 0, 0, 0], ["Li", "2c", 0, 0.5, 0.25], ["Eu", "2b", 0, 0, 0.5], ["Sc", "2d", 0, 0.5, 0.75], ["F", "8g", 0.1536, 0.2832, 0.9129], ["F", "8g", 0.1844, 0.7825, 0.3245]], "relaxed_in": "r²SCAN", "starting_structure": "a calculated one from the Alexandria database"}, "ground_state": {"method": "r²SCAN", "program": "dft", "energy_above_hull_meV_per_atom": 7, "magnetic_order": "ferromagnetic", "kind_of_order_is_decided_in_this_method": false}, "notes_on_the_results": {"notes": ["The conduction band comes within 0.02 eV of its bottom at the zone-boundary point k = (0.5, 0.5, 0) too.", "Electrons, whose edge lies at Γ: 1200 mₑ in the ab plane and 1300 along c, with a harmonic mean of 1300. Their band comes within 0.02 eV of that edge at the zone-boundary point k = (0.5, 0.5, 0), where the gap counts as direct. Their density-of-states mass, that of one band with both spins which would hold as many carriers as all their valleys do, is 34.4 mₑ. At the edge's own wavevector, the next band of its spin lies 4.66 eV higher. Among the states within 0.1 eV of the edge, that vertical distance falls to about 4.60 eV. The other spin's edge lies about 3.75 eV higher.", "Holes, whose edge lies at the zone-boundary point k = (0.5, 0.5, 0): 320 mₑ in the ab plane and 1400 along c, with a harmonic mean of 430. Their density-of-states mass, that of one band with both spins which would hold as many carriers as all their valleys do, is 53 mₑ. At the edge's own wavevector, the next band of its spin lies 0.04 eV lower. Among the states within 0.1 eV of the edge, that vertical distance falls to zero. The other spin's edge lies about 1.42 eV lower.", "HSE06 puts the conduction bottom at zone-boundary point k = (0, 0, 1), so the electrons' masses may differ from these.", "HSE06 puts the valence top at zone-boundary point k = (0, 0, 1), so the holes' masses may differ from these.", "The gap of these bands, 1.06 eV, is well under HSE06's, 5.40, so their edges may be other states than the real ones, or have other shapes.", "The remaining notes are on the crystal's structure and ground state.", "Its Eu has a moment of about 6 μB, which marks it as trivalent, or nearly so. The real trivalent ion has no moment in its ground state, since its orbital moment, which is left out here, cancels its spin. r²SCAN also puts its one empty majority-spin 4f level at or just above the Fermi level, which closes any real gap or makes it far too narrow.", "The magnetic order is undecided, since the lowest states are too close to rank with confidence."], "on_the_method": {"known_error": "We have no test on magnets or on bands as narrow as its electrons' and holes', whose masses depend strongly on the functional, and whose real carriers often hop as small polarons."}}, "run_times": {"this_property": ["r²SCAN single point with band energies, 4 runs (12 atoms, 288 k-points, spin-polarised): from 15 s (bands at 40 k-points) to 64 s (bands at 320 k-points) on 16 vCPUs, summing to 1.9 min.", "BoltzTraP2, band interpolation and Boltzmann transport (12 atoms, 4 bands, 67 irreducible k-points): 6 s on 4 vCPUs (Intel Xeon).", "Together these used 31 vCPU-minutes."]}}